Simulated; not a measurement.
{"formula": "Sr2Mn2O5", "space_group": "Ima2", "property": "a calculation that gave no result", "of": {"calculation": "magnetocrystalline anisotropy", "settings": {"functional": "r2SCAN", "self-consistent": false}}, "method": {"name": "magnetocrystalline anisotropy, for the crystal as relaxed in r²SCAN+U (U = 1.7 eV on Mn)", "program": "dft"}, "notes": ["The remaining notes are on the crystal's structure and ground state.", "In our tests on oxides, the gap in r²SCAN with a U missed measured ones by 0.5 eV on average, and was about as often too wide as too narrow.", "r²SCAN+U can choose the wrong magnetic order, or give one to a crystal that really has none."], "caution": "The crystal's structure or ground state is in some doubt; see the notes after the results.", "structure": {"cell": {"a": 16.748, "b": 5.357, "c": 5.366}, "sites": [["Sr", "8c", 0.1107, 0.0049, 0], ["Mn", "4a", 0, 0, 0.4989], ["Mn", "4b", 0.25, 0.564, 0.9584], ["O", "4b", 0.25, 0.5951, 0.6061], ["O", "8c", 0.0007, 0.7494, 0.748], ["O", "8c", 0.1415, 0.0067, 0.5043]], "relaxed_in": "r²SCAN+U (U = 1.7 eV on Mn)", "starting_structure": "a calculated one from the Materials Project"}, "ground_state": {"method": "r²SCAN+U", "program": "dft", "energy_above_hull_meV_per_atom": 50, "magnetic_order": "ferrimagnetic"}, "notes_on_the_results": {"notes": ["The anisotropy is not settled, since spin–orbit coupling cants the spins or mixes the levels too strongly for second variation to hold. Second variation gives K = 0.267 MJ/m³, which isn't given as a value. Spin–orbit coupling is added to the collinear state by second variation. In r²SCAN the spin moments within atomic spheres are Mn1 ±3.10; Mn2 3.15; O1 0.06; O3 0.08 and 0.01 μB. This calculation leaves out the U, so its moments and gap differ from the ground state's. The net spin moment gives μ₀M = 0.39 T. Without spin–orbit coupling, and on a rough k-mesh, the gap is about 0.6 eV. The finest k-mesh has 512 points, with 136 empty bands and a smearing of 0.05 eV.", "The remaining notes are on the crystal's structure and ground state.", "The crystal lies 50 meV per atom above another structure of this formula, a measured one (COD 1001352) in space group Pbam.", "In its magnetic order, a distortion shifts atoms by up to 0.03 Å, which is averaged out in the structure that is given."]}, "run_times": {"this_calculation": ["r²SCAN single point with force-theorem magnetic anisotropy, 2 runs (18 atoms, 64 k-points, spin-polarised): 61 s and 3.7 min (512-point k-mesh for the non-self-consistent bands) on 16 vCPUs (AMD EPYC).", "pymatgen, Ewald sums of magnetic dipoles: 1 s on 4 vCPUs (Intel Xeon).", "Together these used 76 vCPU-minutes."]}}